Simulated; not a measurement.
{"formula": "C11H17NO4", "space_group": "Cc", "property": "refractive index and optical absorption", "method": {"name": "r²SCAN+rVV10 by independent particles, moved to HSE06's gap, without excitons, local fields, phonons or spin–orbit coupling", "program": "dft", "known_error": "In our tests on three crystals of molecules or rare-gas atoms the refractive index was 6 to 9% too high, partly because their relaxed cells are denser than the measured ones."}, "notes": ["Local fields, which are strong in a molecule or a molecular ion, would lower the index most along its bonds, and can halve the birefringence, though they hardly changed a carbonate's.", "The onsets rest on HSE06's gap, which is too narrow in such crystals, and leave out excitons, which lower a real edge and so take back much of that error, or reverse it. In our two tests, that gap lay 0.3 and 0.4 eV above the measured edge of absorption.", "Coordinates of k are in the reciprocal axes of the conventional cell.", "The remaining notes are on the crystal's structure and ground state.", "In a crystal of molecules, the gap in r²SCAN+rVV10 was typically 35 to 45% narrower than by G₀W₀ in our tests."], "values": {"refractive_index_at_long_wavelengths": 1.58, "electronic_permittivity": 2.49, "refractive_index_at_589_nm": 1.59, "refractive_index_at_589_nm_by_polarisation": {"at 41° from c": 1.52, "along b": 1.61, "at 42° from a": 1.63}, "birefringence_at_long_wavelengths": 0.104, "birefringence_at_589_nm": 0.11, "abbe_number": 60, "onset_of_direct_absorption_at_1_per_μm_eV": 6.3, "onset_above_band_gap_eV": 0.0, "onset_of_direct_absorption_at_10_per_μm_eV": 6.36, "direct_absorption_at_589_nm_per_μm": 0, "efficiency_of_an_ideal_solar_cell_0.5_μm_thick_by_direct_absorption_percent": 0.0}, "structure": {"cell": {"a": 5.982, "b": 17.677, "c": 10.826, "beta": 91.33}, "sites": [["C", "4a", 0, 0.0138, 0], ["C", "4a", 0.0095, 0.3009, 0.8348], ["C", "4a", 0.0471, 0.0482, 0.8711], ["C", "4a", 0.1081, 0.1803, 0.2783], ["C", "4a", 0.1249, 0.3491, 0.2528], ["C", "4a", 0.178, 0.0218, 0.5783], ["C", "4a", 0.2915, 0.4455, 0.3901], ["C", "4a", 0.2956, 0.4731, 0.9404], ["C", "4a", 0.3159, 0.2266, 0.2541], ["C", "4a", 0.3463, 0.4169, 0.5235], ["C", "4a", 0.3786, 0.2271, 0.1188], ["H", "4a", -0.0328, 0.198, 0.2202], ["H", "4a", 0.0333, 0.2413, 0.6064], ["H", "4a", 0.0225, 0.457, 0.2609], ["H", "4a", 0.0549, 0.3578, 0.8053], ["H", "4a", 0.0639, 0.1844, 0.3754], ["H", "4a", 0.101, 0.0075, 0.8025], ["H", "4a", 0.1418, 0.1009, 0.8706], ["H", "4a", 0.1542, 0.264, 0.8251], ["H", "4a", 0.1462, 0.1213, 0.2578], ["H", "4a", 0.1621, 0.4575, 1.0026], ["H", "4a", 0.2161, 0.4252, 0.5912], ["H", "4a", 0.2468, 0.252, 0.061], ["H", "4a", 0.2925, 0.1205, 0.6247], ["H", "4a", 0.3343, 0.4288, 0.8744], ["H", "4a", 0.4283, 0.362, 0.5304], ["H", "4a", 0.4043, 0.1687, 0.0894], ["H", "4a", 0.4638, 0.1969, 0.4317], ["O", "4a", 0.1586, 0.096, 0.581], ["O", "4a", 0.2861, 0.3054, 0.2986], ["O", "4a", 0.329, 0.0135, 0.1309], ["O", "4a", 0.4856, 0.1708, 0.6728], ["N", "4a", 0.1255, 0.4188, 0.3039]], "relaxed_in": "r²SCAN+rVV10", "starting_structure": "a measured one from the Crystallography Open Database"}, "ground_state": {"method": "r²SCAN+rVV10", "program": "dft", "energy_above_hull_meV_per_atom": 187, "magnetic_order": "none"}, "notes_on_the_results": {"notes": ["Every transition is moved up by 1.14 eV, which makes the least direct gap 6.30 eV, as in HSE06. That is also its band gap, to within 0.02 eV.", "The transition across r²SCAN+rVV10's least direct gap, at the zone-boundary point k = (0, 1, 0), is weak: its Kane energy 2|p|²/m is 0.15 eV, as a mean over polarisations. The first transition at that point whose mean Kane energy is 1 eV or more lies 1.23 eV higher. But absorption is strong just above that gap, so the transition across the least direct gap doesn't describe the edge.", "Some polarisation reaches 1 per μm at 6.30 eV, and at 6.70 eV all of them do, a spread of 0.40 eV. The first polarisation lies along b and the last along b, 0° apart.", "Up to 13 eV, the mean ε₂, smoothed by 0.1 eV, has peaks of 0.64 at 6.5 eV, 2.1 at 7.6 eV, 1.3 at 8.3 eV and 1.3 at 8.6 eV.", "The remaining notes are on the crystal's structure and ground state.", "Its volume ends 9% smaller than in the measured structure from which it began. The calculation leaves out thermal and zero-point expansion."]}, "run_times": {"this_property": ["HSE06 single point with band energies (66 atoms, 12 k-points, bands at 3 k-points): 49 s on 16 vCPUs (Intel Xeon).", "r²SCAN+rVV10 single point with independent-particle optics (66 atoms, 45 k-points, 237 bands, k·p interpolation between the k-points): 99 s on 16 vCPUs (Intel Xeon).", "r²SCAN+rVV10 single point with independent-particle optics (66 atoms, 45 k-points, 1 k-point for the optics, 102 empty bands): 95 s on 16 vCPUs (Intel Xeon).", "Together these used 65 vCPU-minutes."]}}